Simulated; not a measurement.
{"formula": "GaCrTeO6", "space_group": "P4_2nm", "property": "altermagnetism and spin splitting", "method": {"name": "r²SCAN+U (U = 1 eV on Cr)", "program": "dft", "known_error": "Its classing of a given order agreed with a second analysis for all 137 antiferromagnets in our tests, so it is as sure as the calculated order and structure."}, "notes": ["These values belong to the calculated collinear order, which may well not be the real one, and another order would have others.", "In the calculated order, spins are opposed in half of the Cr–Cr pairs at 4.56 Å and in half at 5.54 Å. The real crystal's pattern can be another.", "The values leave out spin–orbit coupling.", "The remaining notes are on the crystal's structure and ground state.", "In our tests on oxides, the gap in r²SCAN with a U missed measured ones by 0.5 eV on average, and was about as often too wide as too narrow.", "r²SCAN+U can choose the wrong magnetic order, or give one to a crystal that really has none."], "values": {"is_altermagnet": false, "largest_spin_moment_within_a_sphere_μB": 2.43, "best_other_order_less_best_altermagnet_meV_per_magnetic_atom": -1.4}, "structure": {"cell": {"a": 4.556, "c": 9.022}, "sites": [["Ga", "2a", 0, 0, 0], ["Cr", "2a", 0, 0, 0.331], ["Te", "2a", 0, 0, 0.6658], ["O", "4c", 0.1925, 0.1925, 0.829], ["O", "4c", 0.1932, 0.1932, 0.5026], ["O", "4c", 0.1992, 0.1992, 0.1644]], "relaxed_in": "r²SCAN+U (U = 1 eV on Cr)", "starting_structure": "a calculated one from the Alexandria database"}, "ground_state": {"method": "r²SCAN+U", "program": "dft", "energy_above_hull_meV_per_atom": 0, "magnetic_order": "antiferromagnetic"}, "notes_on_the_results": {"notes": ["It isn't an altermagnet, since a translation takes one spin's atoms to the other's, which makes the two spins' bands the same at every k-point. Of the orders that were searched, the best altermagnet lies 1.4 meV per Cr higher. That compares the best order of each sort on the structure and k-points of the search's rougher runs, and so leaves out what each gains by relaxing."]}}